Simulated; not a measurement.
{"subject": "A step of wet etching: the Si–Si bond of SiHF₂–SiH₃, attacked in water by water, with 3 further water molecules", "context": "The cluster is a free molecule that stands for one site of silicon, with no lattice to hold it. The etchant is met in rinses and every aqueous bath. Clusters and etchants are crossed systematically, so this needn't be a workable etch, and one step's rate isn't a film's etch rate.", "cluster_smiles": "F[SiH:1](F)[SiH3:2]", "etchant_smiles": "[OH2:3]", "numbered_atoms": "1 is the centre, 2 leaves it, and 3 or an atom like it attacks. Protons on N, O, S and halogens are free to move, so the names are of the starting forms.", "total_charge": 0, "method": {"search": "A learned potential (OrbMol-v2), with a correction for the solvent that we fitted to DFT, searched at random for the complexes, intermediates and saddles, with protons passing directly or by way of the other molecules. It kept only paths on which the named etchant breaks the named bond, though a water may bind the centre too, and which leave the cluster's other bonds whole. So an attack by another of the molecules, on another bond or on a capping group may be faster. Most of that search ran on a quicker network that we taught to copy the potential, which then refined the lowest. All structures are closed shells, so no path by way of radicals, or of the solid's own electrons and holes, was searched.", "structures_and_vibrations": "B3LYP-D4 in PySCF, in a C-PCM continuum of water with SMD's radii (but at least 2 Å for metals), then converged the lowest candidates, followed each saddle downhill to both its ends by relaxations in short steps, and gave the vibrations, by differences of its forces. Its basis is def2-SVP on H to F, and def2-TZVP on heavier atoms without the main groups' f functions, with diffuse functions on N, chalcogens and halogens. Every structure, vibration and energy here is from DFT or beyond. ", "energies": "Final energies are single points by PySCF, in the def2-TZVPD basis with density fitting, in SMD's continuum of water at 25 °C, with SMD18's radii for Br and I and at least 2 Å for each metal. Elements past Kr have def2's scalar-relativistic core potentials, and there is no other relativity, no spin–orbit coupling and no counterpoise correction. The second continuum is C-PCM, with 1.2 times the van der Waals radii (1.32 Å for H, and at least 2.4 Å for metals) and no surface tensions. The values in a vacuum are on the same structures. There most ions with two or more negative charges don't bind their last electrons, which only the basis holds in. CCSD(T) is a composite estimate of its basis limit in a vacuum, with ωB97M-V's solvation energy added: Hartree–Fock in quadruple zeta, MP2's correlation extrapolated from triple and quadruple zeta (both by PySCF), and Psi4's DLPNO-CCSD(T) less its local MP2 in triple zeta, with its normal cut-offs, but for a tight one on pairs and looser ones on triples. The bases are jun-cc-pV(n+d)Z for H, B to F and Al to Cl, cc-pwCVnZ for the d block, and aug-cc-pwCVnZ less its highest diffuse shell for the heavier p block, with core potentials from Cu on. The d block's outer cores and the heavier p block's d shells are correlated, and other cores are frozen. On 14 small reactions of ours, the local approximation was 0.014 eV (0.6% of their mean size) from canonical CCSD(T) on average, and at most 0.04 eV (3%), and bound every complex a little too weakly.", "charges_and_bond_orders": "Charges, Wiberg's bond orders (both in intrinsic atomic orbitals) and frontier levels are ωB97M-V's in SMD. Atoms are numbered by their lines in that point's own structure, and angles are in degrees.", "free_energies": "A free energy adds to each method's energy the zero-point and thermal terms of a rigid rotor and harmonic oscillator, with Grimme's free-rotor entropy for soft modes, at 1 mol/L. Each state is the lowest arrangement that was found for it, with no symmetry number or entropy of conformers, so values are for one bond. Changes of conformer and of hydrogen bonds, the moves of protons away from an intermediate's centre or within the reactants' and products' complexes, and a metal's uptake of water are all taken to be fast.", "barriers_and_rates": "The barrier is the largest rise in free energy along the path, from the separate reactants, their complex, or any intermediate that is reached before that rise's top. B3LYP-D4, with estimated thermal terms, judges which minima off the path are so reached. But where such a minimum seemed deep enough to raise the barrier, and its way in lay within about 30 kJ/mol of that top, ωB97M-V at 25 °C settles it for all methods. Every method's barrier is along the path that is lowest by ωB97M-V, which needn't be its own lowest. Rates are Eyring's, with no tunnelling or recrossing. The continuum is that of pure water at 25 °C at every temperature, which is a rough stand-in for a hot or concentrated bath, and its own entropy is counted in the energy. Bringing molecules together costs a gas's entropy here, so a barrier from the separate reactants probably grows too fast with temperature, by roughly 15 kJ/mol in 100 K, and these rates give no reliable activation energy."}, "known_errors": "These calculations missed their check against measurements, in every method. On 31 measured rates of molecules in water, ωB97M-V's barriers are 13 kJ/mol (17%) off on average, which is over a hundredfold in rate. It orders 49 of 53 clearly different pairs of molecules' rates rightly, but its differences are about as far off as the measured ones are large. Against 19 etch rates of Si, Ge and their compounds, each taken as one site's barrier, it's 27 kJ/mol (30%) off, and orders only 16 of 21 clear pairs rightly, so it doesn't predict selectivities. Its 22 activation energies are 30 kJ/mol (51%) too low on average. No molecule tested an oxidation, fluoride's attack on Si, or any bond of Si or Ge but Si–O, and nothing tested HfO₂, ZrO₂, a low-k film or any III–V compound but AlN. For Si–Si and Si–H bonds, ωB97M-V's barriers are 4 kJ/mol (5%) off on average against five etch rates of silicon, in baths with no oxidant. In our own tests, three new searches in place of the one, with an earlier and less thorough way of following them up, moved 102 barriers by 4 kJ/mol (6%) on average, 13 of them by over 10, and by at most 26. Converging and vibrating the structures again in a triple-zeta basis on every atom moved 21 smaller cases' barriers by 1.2 kJ/mol (1.4%) on average, and by at most 4. The forces leave out the grid's response. Adding it, on a finer grid, moved 34 structures' free energies by 0.3 kJ/mol on average (0.4% of a typical barrier), and by at most 3.", "separate_reactants": {"about": "The zero of every level is the cluster alone at 1 mol/L, and the etchant together with its waters at 13.8 mol/L, which is pure water's 55.3 shared among such clusters, each in the continuum.", "cluster": {"centre": "Si2", "centre's_charge": 1.35, "centre's_neighbours": [{"atoms": "Si2–Si4", "group": "SiH₃, which leaves", "length_ang": 2.346, "bond_order": 0.95, "charge": 0.35}, {"atoms": "Si2–F1", "group": "F", "length_ang": 1.621, "bond_order": 0.63, "charge": -0.59, "hydrogen_bonds_accepted": 0, "angle_from_the_leaving_atom": 110}, {"atoms": "Si2–F3", "group": "F", "length_ang": 1.621, "bond_order": 0.63, "charge": -0.59, "hydrogen_bonds_accepted": 0, "angle_from_the_leaving_atom": 109}, {"atoms": "Si2–H5", "group": "H", "length_ang": 1.476, "bond_order": 0.89, "charge": -0.18, "angle_from_the_leaving_atom": 119}], "highest_filled_eV": -10.514, "lowest_empty_eV": 1.002}, "etchant_with_its_waters": {"molecules": "4 H₂O", "highest_filled_eV": -11.552}}, "mechanism": "associative: the centre takes a new group, and the bond breaks afterwards", "lowest_path_found": [{"point": "the reactants' complex", "molecules": "Si₂H₄F₂ + 4 H₂O", "free_energy_at_25_C_kJ_per_mol": {"ωB97M-V": 16.8, "PBE0-D3(BJ)": 19.5, "r²SCAN-D4": 16.6, "LC-ωPBE-D3(BJ)": 19.0, "CCSD(T)": 21.9, "ωB97M-V in C-PCM": 18.9}, "energy_without_thermal_terms_by_ωB97M-V_kJ_per_mol": -26.1, "centre": "Si2", "centre's_charge": 1.32, "centre's_neighbours": [{"atoms": "Si2–Si4", "group": "SiH₃, which leaves", "length_ang": 2.342, "bond_order": 0.95, "charge": 0.35}, {"atoms": "Si2–F1", "group": "F", "length_ang": 1.641, "bond_order": 0.59, "charge": -0.61, "hydrogen_bonds_accepted": 0, "angle_from_the_leaving_atom": 106}, {"atoms": "Si2–F3", "group": "F", "length_ang": 1.625, "bond_order": 0.62, "charge": -0.59, "hydrogen_bonds_accepted": 0, "angle_from_the_leaving_atom": 113}, {"atoms": "Si2–H9", "group": "H", "length_ang": 1.471, "bond_order": 0.88, "charge": -0.18, "angle_from_the_leaving_atom": 122}]}, {"point": "saddle 1", "what": "Between the two ends of its descents, Si2–O7 forms, H15 moves from O6 to O8 and H18 moves from O7 to O6.", "unstable_mode_per_cm": "498i", "that_mode_mostly_changes": ["O6–H15", "O8–H15"], "free_energy_at_25_C_kJ_per_mol": {"ωB97M-V": 48.9, "PBE0-D3(BJ)": 42.1, "r²SCAN-D4": 35.2, "LC-ωPBE-D3(BJ)": 43.5, "CCSD(T)": 65.1, "ωB97M-V in C-PCM": 60.3}, "energy_without_thermal_terms_by_ωB97M-V_kJ_per_mol": 1.5, "centre": "Si2", "centre's_charge": 1.33, "centre's_neighbours": [{"atoms": "Si2–Si4", "group": "SiH₃, which leaves", "length_ang": 2.359, "bond_order": 0.91, "charge": 0.28}, {"atoms": "Si2–F1", "group": "F", "length_ang": 1.753, "bond_order": 0.45, "charge": -0.67, "hydrogen_bonds_accepted": 0, "angle_from_the_leaving_atom": 87}, {"atoms": "Si2–F3", "group": "F", "length_ang": 1.664, "bond_order": 0.57, "charge": -0.62, "hydrogen_bonds_accepted": 0, "angle_from_the_leaving_atom": 119}, {"atoms": "Si2–O7", "group": "OH", "length_ang": 1.819, "bond_order": 0.5, "charge": -0.85, "hydrogen_bonds_accepted": 2, "angle_from_the_leaving_atom": 92}, {"atoms": "Si2–H9", "group": "H", "length_ang": 1.486, "bond_order": 0.85, "charge": -0.23, "angle_from_the_leaving_atom": 128}], "other_changing_bonds": [{"atoms": "O6–H15", "length_ang": 1.249, "bond_order": 0.38}, {"atoms": "O6–H18", "length_ang": 1.022, "bond_order": 0.67}, {"atoms": "O7–H18", "length_ang": 1.575, "bond_order": 0.17}, {"atoms": "O8–H15", "length_ang": 1.175, "bond_order": 0.45}]}, {"point": "intermediate 1", "what": "an adduct", "molecules": "Si₂H₅OF₂⁻ + H₃O⁺ + 2 H₂O", "free_energy_at_25_C_kJ_per_mol": {"ωB97M-V": 24.6, "PBE0-D3(BJ)": 21.5, "r²SCAN-D4": 17.5, "LC-ωPBE-D3(BJ)": 21.2, "CCSD(T)": 38.5, "ωB97M-V in C-PCM": 37.8}, "energy_without_thermal_terms_by_ωB97M-V_kJ_per_mol": -27.4, "centre": "Si2", "centre's_charge": 1.32, "centre's_neighbours": [{"atoms": "Si2–Si4", "group": "SiH₃, which leaves", "length_ang": 2.356, "bond_order": 0.91, "charge": 0.28}, {"atoms": "Si2–F1", "group": "F", "length_ang": 1.752, "bond_order": 0.45, "charge": -0.67, "hydrogen_bonds_accepted": 0, "angle_from_the_leaving_atom": 89}, {"atoms": "Si2–F3", "group": "F", "length_ang": 1.775, "bond_order": 0.42, "charge": -0.64, "hydrogen_bonds_accepted": 1, "angle_from_the_leaving_atom": 92}, {"atoms": "Si2–O6", "group": "OH", "length_ang": 1.714, "bond_order": 0.64, "charge": -0.85, "hydrogen_bonds_accepted": 1, "angle_from_the_leaving_atom": 117}, {"atoms": "Si2–H9", "group": "H", "length_ang": 1.484, "bond_order": 0.86, "charge": -0.22, "angle_from_the_leaving_atom": 125}]}, {"point": "saddle 2", "what": "Between the two ends of its descents, Si2–Si4 breaks, H13 moves from O6 to O5, H17 moves from O7 to Si4 and H18 moves from O5 to O7.", "unstable_mode_per_cm": "100i", "that_mode_mostly_changes": ["Si2–Si4"], "free_energy_at_25_C_kJ_per_mol": {"ωB97M-V": 84.0, "PBE0-D3(BJ)": 80.4, "r²SCAN-D4": 73.2, "LC-ωPBE-D3(BJ)": 96.0, "CCSD(T)": 100.3, "ωB97M-V in C-PCM": 97.3}, "energy_without_thermal_terms_by_ωB97M-V_kJ_per_mol": 41.5, "centre": "Si2", "centre's_charge": 1.7, "centre's_neighbours": [{"atoms": "Si2–Si4", "group": "SiH₃, which leaves", "length_ang": 3.105, "bond_order": 0.26, "charge": -0.23}, {"atoms": "Si2–F1", "group": "F", "length_ang": 1.613, "bond_order": 0.62, "charge": -0.58, "hydrogen_bonds_accepted": 0, "angle_from_the_leaving_atom": 87}, {"atoms": "Si2–F3", "group": "F", "length_ang": 1.63, "bond_order": 0.59, "charge": -0.6, "hydrogen_bonds_accepted": 0, "angle_from_the_leaving_atom": 170}, {"atoms": "Si2–O7", "group": "OH", "length_ang": 1.644, "bond_order": 0.74, "charge": -0.87, "hydrogen_bonds_accepted": 1, "angle_from_the_leaving_atom": 86}, {"atoms": "Si2–H9", "group": "H", "length_ang": 1.462, "bond_order": 0.84, "charge": -0.19, "angle_from_the_leaving_atom": 68}], "other_changing_bonds": [{"atoms": "O5–H13", "length_ang": 1.461, "bond_order": 0.23}, {"atoms": "O6–H13", "length_ang": 1.052, "bond_order": 0.6}]}, {"point": "the products' complex", "molecules": "SiH₂OF₂ + SiH₄ + 3 H₂O", "free_energy_at_25_C_kJ_per_mol": {"ωB97M-V": -108.2, "PBE0-D3(BJ)": -91.7, "r²SCAN-D4": -106.3, "LC-ωPBE-D3(BJ)": -97.4, "CCSD(T)": -103.1, "ωB97M-V in C-PCM": -108.0}, "energy_without_thermal_terms_by_ωB97M-V_kJ_per_mol": -141.0, "centre": "Si2", "centre's_charge": 1.81, "centre's_neighbours": [{"atoms": "Si2–Si4", "group": "SiH₄, which leaves", "length_ang": 4.08, "bond_order": 0, "charge": 0.57}, {"atoms": "Si2–F1", "group": "F", "length_ang": 1.61, "bond_order": 0.63, "charge": -0.58, "hydrogen_bonds_accepted": 0}, {"atoms": "Si2–F3", "group": "F", "length_ang": 1.608, "bond_order": 0.63, "charge": -0.58, "hydrogen_bonds_accepted": 0}, {"atoms": "Si2–O5", "group": "OH", "length_ang": 1.598, "bond_order": 0.84, "charge": -0.91, "hydrogen_bonds_accepted": 1}, {"atoms": "Si2–H9", "group": "H", "length_ang": 1.458, "bond_order": 0.86, "charge": -0.2}]}], "barrier": {"at_25_C_kJ_per_mol": {"ωB97M-V": 84.0, "PBE0-D3(BJ)": 80.4, "r²SCAN-D4": 73.2, "LC-ωPBE-D3(BJ)": 96.0, "CCSD(T)": 100.3, "ωB97M-V in C-PCM": 97.3}, "range_over_the_methods_kJ_per_mol": 27.1, "that_range_as_percent_of_ωB97M-V's_barrier": 32, "by_ωB97M-V_it_runs": "from the separate reactants to saddle 2", "its_parts_by_ωB97M-V_kJ_per_mol": {"energy_in_a_vacuum": 110.0, "the_continuum": -68.5, "zero_point_energy": -0.5, "thermal_enthalpy": -1.4, "minus_T_times_entropy": 44.4}, "the_same_rise_by_the_structures'_B3LYP-D4_kJ_per_mol": 98.7}, "rates": [{"celsius": 25, "barrier_by_ωB97M-V_kJ_per_mol": 84.0, "log10_of_the_rate_per_second_in_pure_water": {"ωB97M-V": -1.9, "PBE0-D3(BJ)": -1.3, "r²SCAN-D4": 0.0, "LC-ωPBE-D3(BJ)": -4.0, "CCSD(T)": -4.8, "ωB97M-V in C-PCM": -4.2}}, {"celsius": 80, "barrier_by_ωB97M-V_kJ_per_mol": 92.9, "log10_of_the_rate_per_second_in_pure_water": {"ωB97M-V": -0.9, "PBE0-D3(BJ)": -0.3, "r²SCAN-D4": 0.7, "LC-ωPBE-D3(BJ)": -2.7, "CCSD(T)": -3.3, "ωB97M-V in C-PCM": -2.8}}, {"celsius": 160, "barrier_by_ωB97M-V_kJ_per_mol": 106.0, "log10_of_the_rate_per_second_in_pure_water": {"ωB97M-V": 0.2, "PBE0-D3(BJ)": 0.6, "r²SCAN-D4": 1.5, "LC-ωPBE-D3(BJ)": -1.3, "CCSD(T)": -1.8, "ωB97M-V in C-PCM": -1.4}}], "other_minima": [{"point": "intermediate 2", "what": "an adduct", "molecules": "Si₂H₆OF₂ + 3 H₂O", "free_energy_at_25_C_kJ_per_mol": {"ωB97M-V": 16.5, "PBE0-D3(BJ)": 18.3, "r²SCAN-D4": 16.3, "LC-ωPBE-D3(BJ)": 16.8, "CCSD(T)": 23.5, "ωB97M-V in C-PCM": 18.9}, "energy_without_thermal_terms_by_ωB97M-V_kJ_per_mol": -30.7, "centre": "Si2", "centre's_charge": 1.31, "centre's_neighbours": [{"atoms": "Si2–Si4", "group": "SiH₃, which leaves", "length_ang": 2.347, "bond_order": 0.93, "charge": 0.32}, {"atoms": "Si2–F1", "group": "F", "length_ang": 1.646, "bond_order": 0.59, "charge": -0.6, "hydrogen_bonds_accepted": 0, "angle_from_the_leaving_atom": 117}, {"atoms": "Si2–F3", "group": "F", "length_ang": 1.694, "bond_order": 0.51, "charge": -0.65, "hydrogen_bonds_accepted": 0, "angle_from_the_leaving_atom": 96}, {"atoms": "Si2–O5", "group": "OH₂", "length_ang": 2.022, "bond_order": 0.34, "charge": -0.73, "hydrogen_bonds_accepted": 0, "angle_from_the_leaving_atom": 86}, {"atoms": "Si2–H9", "group": "H", "length_ang": 1.475, "bond_order": 0.87, "charge": -0.21, "angle_from_the_leaving_atom": 126}]}], "net_reaction": {"about": "That bond's reaction with the neutral reagent, between separate molecules in the continuum with no explicit water, each at 1 mol/L but for water, which is pure. Against eight measured equilibria, ωB97M-V's net reactions are 28 kJ/mol (109%) too favourable for the four in which HF replaces a borate's OH, and 6 (47%) off on average for the rest.", "smiles": "F[SiH](F)[SiH3] + O >> O[SiH](F)F + [SiH4]", "free_energy_at_25_C_kJ_per_mol": {"ωB97M-V": -135.7, "PBE0-D3(BJ)": -116.3, "r²SCAN-D4": -131.2, "LC-ωPBE-D3(BJ)": -121.9, "CCSD(T)": -132.5, "ωB97M-V in C-PCM": -140.3}, "energy_without_thermal_terms_by_ωB97M-V_kJ_per_mol": -121.0}, "other_saddles_or_held_points": {"about": "These are the structures' own B3LYP-D4 energies, with no thermal terms, above the reactants' complex. None is on the paths above.", "list": [{"between": ["the reactants' complex", "intermediate 2"], "is_a_saddle": false, "energy_kJ_per_mol": 12.7, "changing_bonds_ang": ["Si–O 3.37"]}, {"between": ["the products' complex", "an intermediate with the bond broken and a new group on the centre"], "is_a_saddle": true, "energy_kJ_per_mol": 66.9, "changing_bonds_ang": ["Si–H 1.96", "O–H 1.15", "O–H 1.49", "O–H 1.04"]}, {"between": ["intermediate 2", "an intermediate with the bond broken and a new group on the centre"], "is_a_saddle": true, "energy_kJ_per_mol": 92.1, "changing_bonds_ang": ["Si–Si 3.46", "O–H 1.05", "O–H 1.46"]}, {"between": ["the products' complex", "intermediate 2"], "is_a_saddle": true, "energy_kJ_per_mol": 94.6, "changing_bonds_ang": ["Si–Si 3.00", "O–H 1.08", "O–H 1.39"]}]}, "starts_in_the_search": 7951, "series": ["Si–SiH₃, with H or F on the centre, in which what changes is the number of F groups on the centre", "SiHF₂–SiH₃ with each etchant"], "structures_ang": {"the separate cluster": ["F 0.744 1.172 1.769", "Si -0.167 1.025 0.436", "F 0.447 2.118 -0.592", "Si 0.087 -1.126 -0.465", "H -1.520 1.492 0.795", "H -0.664 -1.192 -1.743", "H 1.530 -1.375 -0.700", "H -0.457 -2.113 0.500"], "the reactants' complex": ["F -0.218 -3.659 0.591", "Si -0.500 -2.122 0.087", "F 0.960 -1.457 0.341", "Si -2.143 -1.273 1.524", "O 2.659 1.728 -0.234", "O 0.289 1.994 1.139", "O -0.842 0.321 -0.751", "O 1.283 0.701 -2.368", "H -0.725 -2.289 -1.358", "H -3.275 -0.741 0.725", "H -1.557 -0.187 2.347", "H -2.644 -2.346 2.422", "H 1.864 1.881 0.335", "H 3.043 2.607 -0.376", "H 0.261 1.530 1.989", "H -0.229 1.423 0.523", "H -1.673 0.517 -1.212", "H -0.121 0.444 -1.426", "H 1.876 1.066 -1.663", "H 1.691 -0.136 -2.636"], "saddle 1": ["F -1.350 -3.122 1.593", "Si -0.784 -1.467 1.479", "F -2.287 -0.935 1.956", "Si -0.409 -1.890 -0.811", "O 2.226 0.850 0.212", "O -1.119 1.947 -0.407", "O -0.200 0.249 1.319", "O 0.995 2.304 -1.527", "H 0.147 -1.711 2.611", "H 0.611 -2.966 -0.971", "H -1.659 -2.397 -1.447", "H 0.054 -0.732 -1.624", "H 2.650 0.047 -0.128", "H 1.396 0.541 0.665", "H -0.071 2.150 -1.056", "H -1.782 1.523 -0.978", "H -0.175 0.723 2.166", "H -0.843 1.253 0.290", "H 1.591 1.726 -0.931", "H 1.008 1.905 -2.414"], "intermediate 1": ["F 2.653 0.461 -1.557", "Si 1.966 0.632 0.045", "F 1.290 0.759 1.682", "Si 0.251 1.968 -0.863", "O -1.166 -0.042 2.379", "O 1.689 -1.058 0.126", "O -1.991 -1.547 -1.554", "O -0.687 -1.869 0.654", "H 3.259 1.140 0.565", "H -0.770 2.435 0.117", "H 0.805 3.183 -1.529", "H -0.480 1.209 -1.921", "H -1.837 0.603 2.103", "H -0.298 0.396 2.214", "H 2.015 -1.527 -0.659", "H 0.281 -1.596 0.437", "H -1.793 -0.673 -1.933", "H -2.956 -1.563 -1.451", "H -1.001 -1.175 1.346", "H -1.230 -1.735 -0.199"], "saddle 2": ["F -1.711 -0.505 0.526", "Si -1.513 1.039 0.107", "F -2.082 1.750 1.458", "Si -0.775 0.018 -2.731", "O 1.585 0.920 2.358", "O 1.157 -1.523 1.969", "O 0.035 1.588 0.182", "O 0.942 -1.862 -0.507", "H -2.447 1.508 -0.916", "H -2.168 -0.472 -3.081", "H 0.025 -0.749 -3.771", "H -0.819 1.375 -3.410", "H 1.323 -0.506 2.182", "H 1.226 1.260 3.194", "H 1.056 -1.639 0.927", "H 0.314 -1.782 2.382", "H 0.582 1.303 -0.571", "H 1.041 1.330 1.646", "H 1.812 -1.878 -0.937", "H 0.417 -1.176 -1.006"], "the products' complex": ["F 2.292 3.036 -0.706", "Si 1.828 1.563 -1.161", "F 1.053 1.829 -2.545", "Si -0.700 -1.561 -1.864", "O 0.870 0.892 -0.072", "O 1.097 -1.100 1.878", "O -1.481 1.501 0.724", "O -1.513 -0.508 2.540", "H 3.013 0.753 -1.416", "H -0.759 -1.998 -0.449", "H -1.327 -2.598 -2.722", "H 0.713 -1.384 -2.277", "H 1.142 -0.459 1.135", "H -0.076 1.190 0.193", "H -0.575 -0.788 2.393", "H 1.159 -1.971 1.458", "H -1.435 -0.285 -2.028", "H -2.146 1.317 0.043", "H -1.602 0.793 1.412", "H -1.552 -0.221 3.465"], "intermediate 2": ["F -0.150 1.427 1.504", "Si 0.060 2.083 0.009", "F -0.125 3.672 0.566", "Si -1.791 2.091 -1.434", "O 0.372 0.195 -0.647", "O 2.640 -0.921 0.140", "O -1.230 -1.767 0.310", "O 1.119 -2.714 1.528", "H 1.467 2.261 -0.397", "H -2.542 0.810 -1.357", "H -2.730 3.206 -1.137", "H -1.314 2.254 -2.836", "H -0.280 -0.494 -0.349", "H 0.249 -2.492 1.127", "H 1.272 -0.172 -0.389", "H 3.128 -0.363 0.766", "H -1.929 -1.474 0.916", "H -1.677 -2.335 -0.338", "H 1.261 -3.652 1.325", "H 2.201 -1.615 0.694"]}, "run_times": ["search by a learned potential (OrbMol-v2) plus a model of solvation, 2 runs (12 to 20 atoms): 287 to 1,428 s each on 16 vCPUs (AMD EPYC).", "convergence of saddles, with the descents to their ends, by B3LYP-D4 in C-PCM water, in PySCF, 7 runs (20 atoms): 247 to 834 s each on 8 vCPUs (AMD EPYC, Intel Xeon).", "relaxation of the lowest candidates by B3LYP-D4 in C-PCM water, in PySCF, 4 runs (20 atoms): 228 to 287 s each on 8 vCPUs (AMD EPYC, Intel Xeon).", "vibrations by B3LYP-D4 in C-PCM water, in PySCF, 6 runs (20 atoms): 270 to 337 s each on 16 vCPUs (AMD EPYC, Intel Xeon).", "search by a learned potential (OrbMol-v2) plus a model of solvation, 4 runs (3 to 8 atoms): 10 to 119 s each on 4 vCPUs (AMD EPYC).", "relaxation of the lowest candidates by B3LYP-D4 in C-PCM water, in PySCF, 5 runs (3 to 12 atoms): 15 to 133 s each on 4 vCPUs (AMD EPYC).", "vibrations by B3LYP-D4 in C-PCM water, in PySCF, 5 runs (3 to 12 atoms): 7 to 235 s each on 4 vCPUs (AMD EPYC, Intel Xeon).", "def2-TZVPD single points in PySCF, in four functionals in SMD water, and in ωB97M-V also in C-PCM and a vacuum, 11 runs (3 to 20 atoms): 18 to 485 s each on 4 vCPUs (AMD EPYC, Intel Xeon)."]}